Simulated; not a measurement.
{"formula": "Fe3Pt", "space_group": "Pm-3m", "property": "magnetocrystalline anisotropy and orbital moments", "method": {"name": "r²SCAN with spin–orbit coupling, by second variation with a local stand-in for r²SCAN's exchange–correlation kernel in the spins' response", "program": "dft", "known_error": "We haven't tested its orbital moments against measurements."}, "notes": ["Orbital moments are means over a site's atoms, within atomic spheres, in second variation, and positive where parallel to the atom's spin.", "The finest k-mesh has 686 points, with 42 empty bands and a smearing of 0.1 eV.", "The remaining notes are on the crystal's structure and ground state.", "A real form can lie above another if it is made at high pressure or temperature. DFT can also misrank two forms, as r²SCAN puts rutile above anatase, and hcp Co above bcc.", "r²SCAN puts the magnetic metals Cr, Fe and Co too low in energy beside many of their compounds, so one that has been made can seem unstable, most of all where that element is among its competing phases.", "r²SCAN can give a metal moments that are too large, or that the real one lacks, and can choose the wrong order."], "caution": "The crystal's structure or ground state is in some doubt; see the notes after the results.", "structure": {"cell": {"a": 3.746}, "sites": [["Fe", "3c", 0, 0.5, 0.5], ["Pt", "1a", 0, 0, 0]], "relaxed_in": "r²SCAN", "starting_structure": "a measured one from the Crystallography Open Database"}, "values": {"anisotropy_constant_MJ_per_m3": null, "spin_magnetisation_T": 2.07, "orbital_moments_μB": {"spins along a": {"Fe": 0.078, "Pt": 0.094}}}, "measured": ["Measured: saturation moment per atom 2.24 μB (Cu3Au type, 0 K, ordered state).", "Measured: saturation moment per atom 2.2 μB (Cu3Au (L1_2) type, ordered, extrapolated to 0 K, magnetization)."], "ground_state": {"method": "r²SCAN", "program": "dft", "energy_above_hull_meV_per_atom": 52, "magnetic_order": "ferromagnetic"}, "notes_on_the_results": {"notes": ["Spin–orbit coupling is added to the collinear state by second variation. In r²SCAN the spin moments within atomic spheres are Fe 3.11, Pt 0.37 μB.", "The crystal and its order are cubic, so to second order in the coupling no direction is favoured. The fourth-order constant that is left isn't calculated. In a metal it is usually some hundredths of a MJ/m³, but can be much more where an atom has a large orbital moment.", "The remaining notes are on the crystal's structure and ground state.", "The crystal lies 52 meV per atom above another structure of this formula, one from Alexandria in space group Pm-3n."]}, "run_times": {"this_property": ["r²SCAN single point with force-theorem magnetic anisotropy (4 atoms, 686 k-points, spin-polarised): 8 s on 4 vCPUs (AMD EPYC)."]}}